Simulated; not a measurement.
{"formula": "C5H6O2", "space_group": "P2_12_12_1", "property": "band gap", "method": {"name": "HSE06, without phonons or spin–orbit coupling, but for the values that name the coupling", "program": "dft", "known_error": ""}, "notes": ["HSE06's band edges were sought on its k-mesh, at points where the ground state's bands lie at or near their edges, and where its own levels pointed to a narrower gap. So a place that symmetry doesn't fix is usually taken from those bands, and is only rough.", "Coordinates of k are in the reciprocal axes of the conventional cell."], "values": {"band_gap_eV": 3.82, "gap_type": "indirect, but nearly direct", "valence_top_at": "near k = (0.25, 0, 0)", "conduction_bottom_at": "Γ", "least_direct_gap_eV": 3.85, "least_direct_gap_at": "Γ", "band_gap_with_spin_orbit_eV": 3.82}, "structure": {"cell": {"a": 5.055, "b": 8.725, "c": 9.826}, "sites": [["C", "4a", 0.0047, 0.0688, 0.4936], ["C", "4a", 0.0082, 0.8903, 0.3208], ["C", "4a", 0.1291, 0.0184, 0.3668], ["C", "4a", 0.2166, 0.3434, 0.0901], ["C", "4a", 0.2153, 0.4596, 0.9731], ["H", "4a", 0.0646, 0.8292, 0.2293], ["H", "4a", 0.1134, 0.8179, 0.8647], ["H", "4a", 0.0994, 0.4769, 0.4632], ["H", "4a", 0.0976, 0.6537, 0.6473], ["H", "4a", 0.1749, 0.4076, 0.8739], ["H", "4a", 0.1938, 0.2253, 0.0546], ["O", "4a", 0.0773, 0.1817, 0.5587], ["O", "4a", 0.1689, 0.9069, 0.8091]], "relaxed_in": "r²SCAN+rVV10", "starting_structure": "a measured one from the Crystallography Open Database"}, "ground_state": {"method": "r²SCAN+rVV10", "program": "dft", "energy_above_hull_meV_per_atom": 209, "band_gap_eV": 2.89, "magnetic_order": "none"}, "notes_on_the_results": {"notes": ["Spin–orbit coupling doesn't change the gap in r²SCAN on this structure, and so is taken not to change HSE06's.", "The remaining notes are on the crystal's structure and ground state.", "Its volume ends 9% smaller than in the measured structure from which it began. The calculation leaves out thermal and zero-point expansion."]}, "run_times": {"this_property": ["HSE06 single point with band energies (52 atoms, 45 k-points, bands at 8 k-points): 53 s on 16 vCPUs (Intel Xeon).", "r²SCAN single point (52 atoms, 24 k-points): 28 s on 4 vCPUs (Intel Xeon).", "r²SCAN single point (52 atoms, 90 k-points): 31 s on 16 vCPUs (Intel Xeon).", "r²SCAN single point with band energies, 2 runs (52 atoms, 24 k-points): 12 s (bands at 11 k-points) and 13 s (bands at 36 k-points) on 16 vCPUs (Intel Xeon).", "r²SCAN+SOC single point with band energies (52 atoms, 24 k-points, with a search for the band edges over many further k-points): 2.5 min on 16 vCPUs (Intel Xeon).", "Together these used 71 vCPU-minutes.", "Of these, the runs added for a study of the band edges with spin–orbit coupling (methods run: r²SCAN, r²SCAN+SOC) used 57 vCPU-minutes.", "A calculation may also rest on runs that weren't added for it."]}}